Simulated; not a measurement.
{"material": "A free film of wurtzite (P6₃mc) ZnO with (10-10) faces, 6 layers of cations thick, in a 2×1 cell, at its crystal's own lattice, with 2 × (HF taken up) on each face of the cell", "series": ["A free film of wurtzite (P6₃mc) ZnO with (10-10) faces, 6 layers of cations thick, in a 2×1 cell, at its crystal's own lattice, with both faces ended alike. What changes is the ending.", "A free film of a compound in the phase wurtzite (P6₃mc) with (10-10) faces, 6 layers of cations thick, in a 2×1 cell, at its crystal's own lattice, with 2 × (HF taken up) on each face of the cell. What changes is the compound.", "A free film of wurtzite (P6₃mc) ZnO with (10-10) faces, 6 layers of cations thick, in a 2×1 cell, at its crystal's own lattice, with n × (HF taken up) on each face of the cell. What changes is the number n."], "method": "Plane-wave PAW DFT in VASP 6.6.1, with static nuclei and a 600 eV cutoff, on a neutral periodic film of Zn24O24F4H4 with 14 Å of vacuum and a dipole correction. It was cut from the crystal's r²SCAN+rVV10 structure (indexed on a cell of 3.231, 3.231 and 5.200 Å at 90.0°, 90.0° and 120.0°), with a face of 6.461 × 5.200 Å at 90.0°. Energies are on a 3×2 k-mesh that is shifted off Γ. Levels are on a 3×4 one with Γ, which can miss a band's edge, and so are HSE06's energies, as differences from r²SCAN+rVV10's. One-shot HSE06 is HSE06's energy and levels on r²SCAN+rVV10's orbitals, without self-consistency. There is no vibrational energy, substrate or electrode. The learned potential PET-MAD, with an electrostatic term of ours, relaxed 660 arrangements of a face on 2 cuts of the crystal, with the inside held, and then 64 whole films. With its steps, r²SCAN+rVV10 relaxed 5 structures, and this is the lowest that keeps the phase. The others ended +0.03, +1.07, +1.08 and +1.08 eV from it. No larger cell was searched, and no other phase unless the film fell into it. Its cations were cut only as they can be in the face's smallest cell. Every atom was free, with no symmetry. The other functionals' values are single points on that structure and on its crystal's. By our own marks, a film keeps its phase if at most a twentieth of its middle layers' bonds break, as few are new, and as vectors they lie within 0.28 Å of the crystal's on average. A bond that moves by over 1.2 Å counts as broken.", "known_errors": ["We have no measured energy for this sort of ending.", "The crystals' ionisation energies in HSE06, one-shot or self-consistent, against 9 from photoemission on oxides and GaN: 7% off on average (our mark is 10%), and 3 are too large in size; the changes between them are 71% off (mark 50%), and 24 of 27 go the right way. This missed our marks.", "A search with twice the effort, from another seed, found a lower form, by over 0.02 J/m², in 3 of 34 films with an ending or moved ions that keep their phase. The largest gain was 0.09 J/m², or 8% of their mean surface energy.", "The records give the forms so found, but a film with no such start may have missed as much.", "With hydrogen on the faces, the levels depend on which of several nearly tied arrangements is lowest. In 33 of our first 94 watered films with several forms, those within 0.1 eV of each other differed by over 0.5 eV in the vacuum's step, and by up to 1.9 eV, or 30% of an ionisation energy.", "In PBEsol, Quantum ESPRESSO's energies for each area differ from VASP's by 1.1% on average, in 82 of our bare films.", "On average over the 27 of our bare ZnO films that had both, one-shot HSE06 differs from self-consistent HSE06 by 0.4% in the energy for each area, +0.32 eV (+5.0%) in the ionisation energy and +0.09 eV (+3.4%) in the gap."], "thickness_at_the_crystal's_density_nm": 1.68, "r²SCAN+rVV10_phase": "Of the 48 bonds that its middle has as cut, it has broken 0, and it has made 0 new. As vectors they lie 0.01 Å from the crystal's. The coordination there is 4.0. So it keeps its phase.", "energies": {"about": "The film's energy over that of its crystal and the gases, for the area of its two faces, so it's their mean. The cell takes up 4 HF, as free molecules at 0 K.", "surface_energy_J_per_m2": {"r²SCAN+rVV10": -0.484, "r²SCAN": -0.591, "PBEsol": -0.485, "LDA": -0.576, "one-shot HSE06": -0.612}, "the_compound's_usual_phase": "wurtzite (P6₃mc)", "the_film's_energy_over_that_phase's_crystal_and_the_gases_meV_per_cation": {"r²SCAN+rVV10": -84.6, "r²SCAN": -103.3, "PBEsol": -84.8, "LDA": -100.6, "one-shot HSE06": -106.9}, "coverage": "5.95 × (HF taken up) per nm²", "energy_of_the_change_from_the_bare_film_eV": {"for": "each (HF taken up)", "r²SCAN+rVV10": -1.863, "r²SCAN": -1.791, "PBEsol": -1.557, "LDA": -1.792, "one-shot HSE06": -1.699, "methods_agree_on_the_sign": "yes"}}, "r²SCAN+rVV10_stress": {"about": "The film's stress beyond its crystal's, as the mean of its two faces. It's positive where a face would shrink, and x is along the cell's first axis.", "surface_stress_N_per_m": {"xx": -0.08, "yy": 0.68, "xy": 0.0}}, "r²SCAN+rVV10_polarisation": {"cations'_mean_shift_against_the_anions_along_x_y_and_the_normal_A": {"in_the_crystal": [0.0, 0.624, 0.0], "in_the_film's_middle": [-0.001, 0.626, 0.001]}, "about_that_shift": "The film's is the crystal's, plus the mean change in each middle cation's offset from the centre of the 5 anions that are its nearest in the unstrained crystal.", "that_shift_in_the_middle_along_the_crystal's_as_percent_of_it": 100}, "levels_eV": {"the_top's_vacuum_over_the_bottom's": {"r²SCAN+rVV10": -0.01, "r²SCAN": -0.01, "PBEsol": -0.01, "LDA": -0.01}, "about_the_edges": "Against the vacuum beside each face. The film's own edges are its last filled and first empty levels, wherever in the film they lie. The crystal's edges are those of the bulk, placed by the mean potential at the middle layers' cations, so they leave out surface states and confinement.", "the_film's_own_edges": {"r²SCAN+rVV10": {"top": {"ionisation_energy": 6.77, "electron_affinity": 5.22}, "bottom": {"ionisation_energy": 6.78, "electron_affinity": 5.23}, "gap": 1.54}, "one-shot HSE06": {"top": {"ionisation_energy": 7.83, "electron_affinity": 4.93}, "bottom": {"ionisation_energy": 7.84, "electron_affinity": 4.94}, "gap": 2.9}}, "the_crystal's_edges": {"r²SCAN+rVV10": {"top": {"ionisation_energy": 6.72, "electron_affinity": 5.54}, "bottom": {"ionisation_energy": 6.73, "electron_affinity": 5.55}, "gap": 1.19}, "one-shot HSE06": {"top": {"ionisation_energy": 7.78, "electron_affinity": 5.21}, "bottom": {"ionisation_energy": 7.8, "electron_affinity": 5.22}, "gap": 2.58}}, "change_in_the_crystal's_ionisation_energy_from_the_bare_film_as_the_faces'_mean": {"r²SCAN+rVV10": 0.47, "one-shot HSE06": 0.47, "methods_agree_on_the_sign": "yes"}}, "r²SCAN+rVV10_structure": {"about": "Coordinations are Hoppe's effective ones, with their weighted bond lengths. An anion's charge is Bader's, with its hydrogens'. A face's anions are those down to 1.2 Å under its outer layer of cations.", "space_group_within_0.05_A": "P1", "its_cut_leaves_two_like_faces": true, "the_crystal": {"coordination": 4.0, "bond_A": 1.969, "bader_charge_e": 1.27, "anions": ["4 O on 4 cations at 1.97 Å, -1.27 e"]}, "layers_of_cations_from_the_top": {"coordination": [4.0, 4.0, 4.0, 4.0, 4.0, 4.0], "bond_A": [1.951, 1.969, 1.969, 1.969, 1.969, 1.951], "bader_charge_e": [1.33, 1.27, 1.27, 1.27, 1.27, 1.32]}, "each_face's_anions_and_any_foreign_ones_inside": {"top": ["2 F on 2 cations at 1.95 Å, -0.77 e", "2 O on 4 cations at 1.97 Å, -1.27 e", "2 OH on 2 cations at 1.93 Å, -0.62 e"], "bottom": ["2 F on 2 cations at 1.95 Å, -0.77 e", "2 O on 4 cations at 1.97 Å, -1.27 e", "2 OH on 2 cations at 1.93 Å, -0.62 e"]}, "cell_A": [[6.461, 0.0, 0.0], [0.0, 5.2, 0.0], [0.0, 0.0, 31.6]], "fractional_positions": {"H": "0.2701 0.6737 0.7791; 0.6295 0.4464 0.7651; 0.3784 0.9483 0.2350; 0.0188 0.1760 0.2209", "O": "0.2556 0.8590 0.7788; 0.5084 0.3796 0.7508; 0.4998 0.8853 0.6923; 0.9991 0.8762 0.6915; 0.2536 0.3810 0.6627; 0.7480 0.3817 0.6618; 0.2501 0.8826 0.6034; 0.7496 0.8834 0.6033; 0.0009 0.3838 0.5740; 0.4997 0.3833 0.5735; 0.9996 0.8847 0.5149; 0.5001 0.8848 0.5147; 0.2494 0.3850 0.4852; 0.7502 0.3852 0.4852; 0.2490 0.8848 0.4265; 0.7505 0.8853 0.4261; 0.4994 0.3852 0.3968; 0.9994 0.3845 0.3966; 0.4972 0.8839 0.3383; 0.0026 0.8833 0.3373; 0.7482 0.3786 0.3085; 0.2490 0.3876 0.3078; 0.2573 0.8816 0.2493; 0.0044 0.3613 0.2212", "F": "0.7472 0.8604 0.7747; 0.9956 0.3451 0.7464; 0.7442 0.8473 0.2536; 0.4959 0.3625 0.2254", "Zn": "0.4934 0.0083 0.7520; 0.0082 0.9680 0.7518; 0.5014 0.5075 0.6926; 0.9994 0.5005 0.6896; 0.7483 0.0026 0.6626; 0.2506 0.0008 0.6625; 0.2514 0.5026 0.6035; 0.7493 0.5038 0.6029; 0.9998 0.0038 0.5740; 0.4999 0.0035 0.5738; 0.9999 0.5050 0.5149; 0.4997 0.5052 0.5146; 0.2494 0.0054 0.4855; 0.7503 0.0054 0.4852; 0.2492 0.5052 0.4262; 0.7496 0.5053 0.4262; 0.4989 0.0055 0.3972; 0.0007 0.0047 0.3965; 0.4976 0.5047 0.3375; 0.9996 0.5032 0.3375; 0.7484 0.0030 0.3104; 0.2507 0.0097 0.3075; 0.7569 0.4703 0.2482; 0.2421 0.5103 0.2481"}}, "notes_on_the_results": {"doubts": ["It lies on another cut of the crystal than the one that breaks the fewest bonds, on which it ended higher or left its phase. Its cut leaves part of a rumpled layer on each face, so each of its layers here joins parts of two. Like films may lie on either cut, and a difference between them can be mainly due to that.", "The bare film that its change counts from lies on another cut of the crystal, so that change includes rearranging the film from one cut to the other."]}, "run_times": ["a crystal's r²SCAN+rVV10 relaxation in VASP, with steps from PET-MAD (4 atoms): 283 s on 8 vCPUs (AMD EPYC).", "a search of the faces with the learned potential PET-MAD, 7 runs (24 to 56 atoms): 106 to 255 s each on 16 vCPUs (AMD EPYC, Intel Xeon).", "a film's r²SCAN+rVV10 relaxation in VASP, with steps from PET-MAD, 2 runs (24 atoms): 346 to 435 s each on 16 vCPUs (Intel Xeon).", "a film's r²SCAN+rVV10 relaxation in VASP, with steps from PET-MAD, 7 runs (56 atoms): 938 to 2,512 s each on 32 vCPUs (AMD EPYC, Intel Xeon).", "relaxations with the learned potential PET-MAD, 3 runs (24 to 56 atoms): 13 to 27 s each on 8 vCPUs (AMD EPYC, Intel Xeon).", "a film's single points in VASP, in r²SCAN+rVV10, r²SCAN, PBEsol and the LDA, with Bader's charges by critic2 (56 atoms): 1,924 s on 32 vCPUs (AMD EPYC).", "a film's one-shot HSE06 single point in VASP, after one in r²SCAN+rVV10 (56 atoms): 1,356 s on 32 vCPUs (Intel Xeon).", "a crystal's single points in VASP, in r²SCAN+rVV10, r²SCAN, PBEsol and the LDA, with Bader's charges by critic2, 3 runs (4 to 8 atoms): 141 to 281 s each on 8 vCPUs (AMD EPYC, Intel Xeon).", "a crystal's one-shot HSE06 single point in VASP, after one in r²SCAN+rVV10 (8 atoms): 327 s on 16 vCPUs (AMD EPYC).", "a crystal's one-shot HSE06 single point in VASP, after one in r²SCAN+rVV10, 2 runs (4 atoms): 348 to 370 s each on 8 vCPUs (AMD EPYC).", "a film's single points in VASP, in r²SCAN+rVV10, r²SCAN, PBEsol and the LDA, with Bader's charges by critic2 (24 atoms): 473 s on 16 vCPUs (AMD EPYC).", "a film's r²SCAN+rVV10 single point in VASP, as a triplet (24 atoms): 485 s on 16 vCPUs (Intel Xeon).", "a film's one-shot HSE06 single point in VASP, after one in r²SCAN+rVV10 (24 atoms): 803 s on 16 vCPUs (AMD EPYC).", "a molecule's r²SCAN+rVV10 relaxation in VASP, and its single points in the other functionals (2 atoms): 496 s on 16 vCPUs (AMD EPYC)."]}